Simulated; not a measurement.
{"formula": "Pb6Sb2AsI3", "space_group": "C2/m", "property": "band gap", "method": {"name": "HSE06, without phonons or spin–orbit coupling, but for the values that name the coupling", "program": "dft", "known_error": "In our tests HSE06 closed several narrow gaps, of up to 0.3 eV, and an optical one of 0.75 eV. A zero can also be false where the real crystal has a lower symmetry."}, "notes": ["The calculation keeps the crystal's symmetry, so it could miss a gap that needs orbitals or charges to order, or atoms to pair."], "caution": "The crystal's structure or ground state is in some doubt; see the notes after the results.", "values": {"band_gap_eV": 0.0, "band_gap_with_spin_orbit_eV": 0.0}, "structure": {"cell": {"a": 7.849, "b": 13.603, "c": 8.205, "beta": 108.65}, "sites": [["Pb", "4i", 0.2488, 0, 0.7917], ["Pb", "8j", 0.2281, 0.1597, 0.2061], ["Sb", "4g", 0, 0.3344, 0], ["As", "2a", 0, 0, 0], ["I", "2d", 0, 0.5, 0.5], ["I", "4h", 0, 0.1732, 0.5]], "relaxed_in": "r²SCAN+rVV10", "starting_structure": "a calculated one from the Alexandria database"}, "ground_state": {"method": "r²SCAN+rVV10", "program": "dft", "energy_above_hull_meV_per_atom": 3, "band_gap_eV": 0.0, "band_gap_with_spin_orbit_eV": 0.0, "magnetic_order": "none"}, "notes_on_the_results": {"notes": ["The bands touch, cross or nearly do, so any gap is under 0.05 eV.", "The band edges aren't followed once the gap has closed, so how far the bands overlap or have crossed is unknown.", "When HSE06 is made self-consistent with spin–orbit coupling, any gap is still under 0.05 eV.", "The remaining notes are on the crystal's structure and ground state.", "The ground state's bands, in r²SCAN+rVV10, touch or overlap only slightly, and that functional can close a real gap.", "Spin–orbit coupling takes the ground state's density of states at the Fermi level from 0.01 to 0.04 per eV per atom."]}, "run_times": {"this_property": ["HSE06 single point with band energies (12 atoms, 36 k-points, bands at 2 k-points): 17 s on 32 vCPUs (AMD EPYC).", "HSE06+SOC single point with band energies (12 atoms, 36 k-points, bands at 1 k-point): 2.4 min on 32 vCPUs (AMD EPYC).", "Together these used 85 vCPU-minutes."]}}